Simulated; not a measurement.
{"formula": "YMnF5", "space_group": "C2/c", "property": "altermagnetism and spin splitting", "method": {"name": "r²SCAN+U (U = 1.7 eV on Mn)", "program": "dft", "known_error": "Its classing of a given order agreed with a second analysis for all 137 antiferromagnets in our tests, and r²SCAN overstated the largest splitting by 40% in the one metal that we set against photoemission (Yang et al., arXiv:2405.12575)."}, "notes": ["These values belong to the calculated collinear order, which may well not be the real one, and another order would have others.", "A mean splitting is over a k-mesh with points where symmetry allows no splitting, which in our tests made it typically 5% too low, and can hide most of a small one.", "The remaining notes are on the crystal's structure and ground state.", "In our tests on five chlorides and bromides, the gap in r²SCAN with a U was up to 1.5 eV too narrow. We have tested no fluoride, whose gap may be several eV too narrow.", "r²SCAN+U can choose the wrong magnetic order, or give one to a crystal that really has none."], "values": {"is_altermagnet": true, "largest_spin_moment_within_a_sphere_μB": 4.21, "wave_type": "d", "mean_splitting_in_the_top_1_eV_of_filled_states_eV": 0.003, "mean_splitting_in_the_bottom_1_eV_of_empty_states_eV": 0.019, "largest_splitting_in_those_filled_states_eV": 0.014, "is_clearly_below_other_sorts_of_order": false, "best_other_order_less_best_altermagnet_meV_per_magnetic_atom": null}, "structure": {"cell": {"a": 9.132, "b": 6.852, "c": 7.591, "beta": 113.96}, "sites": [["Y", "4e", 0, 0.4493, 0.25], ["Mn", "4a", 0, 0, 0], ["F", "4e", 0, 0.1238, 0.25], ["F", "8f", 0.009, 0.3187, 0.963], ["F", "8f", 0.245, 0.0287, 0.6288]], "relaxed_in": "r²SCAN+U (U = 1.7 eV on Mn)", "starting_structure": "a calculated one from the Alexandria database"}, "ground_state": {"method": "r²SCAN+U", "program": "dft", "energy_above_hull_meV_per_atom": 70, "magnetic_order": "antiferromagnetic"}, "notes_on_the_results": {"notes": ["In the calculated order, spins are opposed in all of the Mn–Mn pairs at 3.80 Å. The real crystal's pattern can be another.", "It is an altermagnet, of d-wave type. No translation or inversion takes one spin's atoms to the other's, but a twofold rotation does. So the two spins' bands are split, with a sign that changes across two surfaces through Γ. Of the orders that were searched, the best that isn't an altermagnet came out no higher than it. That compares the best order of each sort on the structure and k-points of the search's rougher runs, and so leaves out what each gains by relaxing. The two oppose about the same shares of the near pairs of spins, so a list of orders by those shares may show them as one. An order that alternates from cell to cell is no altermagnet. For each of the 5 distinct ways to double the cell, the one that is most like this order was also run, with no atom moved from this order's own relaxed structure. The lowest of those, which alternates across the (100) planes, lies within 0.5 meV per Mn of it, which is too close to rank.", "The splittings leave out spin–orbit coupling, and are between each band and the same band of the other spin at its k-point. The largest splitting found in the top 1 eV of the filled states is 0.014 eV, between −0.04 and −0.02 eV from the valence top, at the zone-boundary point k = (0.5, 0.5, 0). Bands are paired in order of energy, which understates a splitting where they cross. Here k is in the reciprocal axes of the conventional cell."]}, "run_times": {"this_property": ["r²SCAN+U single point, 6 runs (spin-polarised): from 14 s to 33 s (both of those: 28 atoms, 60 k-points) on 16 vCPUs (AMD EPYC), summing to 2.4 min."]}}